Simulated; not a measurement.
{"material": "amorphous Hf₇₄Sc₂₆ oxide", "nominal_atomic_percent": {"Hf": 25.78, "O": 65.16, "Sc": 9.06}, "how_its_cells_were_made": "The learned potential PET-MAD-S 1.6 cooled 6 melts of about 100 atoms (starting temperature 4300 to 4500 K) at 94 to 99 K/ps, with its pressure corrected to DFT's, to 45% of their starting temperature, and then to 300 K in a few ps. VASP, in r²SCAN+rVV10 without spin, then relaxed each glass's atoms and volume at 0 K. Springs kept the hot anions from pairing. So fast a quench leaves more disorder than a real glass has, and the composition may really crystallise or unmix.", "cell": "Number 4 of 6. One cell's values scatter about the glass's.", "atoms_in_the_cell": {"Hf": 26, "O": 64, "Sc": 8}, "structure": {"method": "A learned potential's quench, last relaxed in r²SCAN+rVV10 by our DFT code.", "cubic_cell_side_angstrom": 10.655, "positions_angstrom": {"Hf": [[9.47, 9.64, 2.43], [2.6, 0.22, 0.83], [9.09, 2.83, 6.5], [2.46, 3.37, 5.13], [5.93, 6.24, 7.76], [5.65, 9.13, 5.93], [2.44, 9.35, 3.89], [4.92, 2.84, 10.0], [1.02, 8.42, 7.16], [6.09, 8.35, 2.77], [0.11, 5.27, 7.18], [4.48, 1.05, 4.08], [5.84, 3.24, 6.84], [2.86, 5.52, 9.01], [0.21, 5.53, 3.9], [3.11, 7.07, 1.8], [8.68, 8.0, 8.79], [0.58, 8.11, 0.24], [0.77, 0.79, 6.34], [0.35, 1.66, 3.21], [7.71, 0.88, 4.28], [6.8, 0.38, 8.41], [8.3, 3.33, 9.64], [7.8, 5.65, 4.56], [4.87, 4.07, 2.87], [4.93, 8.64, 9.77]], "O": [[5.13, 9.75, 7.89], [4.11, 4.97, 7.29], [3.51, 2.67, 3.29], [0.27, 8.92, 9.05], [6.55, 4.53, 3.65], [3.56, 10.65, 2.67], [10.04, 7.79, 1.93], [6.98, 1.82, 10.24], [10.49, 10.02, 0.68], [7.08, 6.82, 1.87], [6.92, 7.17, 9.48], [4.59, 6.56, 9.47], [9.54, 6.99, 4.62], [5.09, 1.74, 8.22], [7.94, 4.83, 0.2], [1.71, 0.93, 9.66], [0.87, 3.56, 3.75], [2.15, 6.77, 10.6], [6.14, 1.66, 3.01], [7.09, 10.55, 6.37], [9.05, 1.12, 2.65], [9.17, 5.07, 2.92], [7.59, 2.27, 7.86], [7.34, 7.87, 7.13], [9.67, 6.97, 10.22], [8.59, 9.7, 4.22], [4.46, 2.48, 5.62], [9.89, 7.17, 7.32], [3.98, 7.93, 3.54], [6.0, 10.09, 4.08], [6.76, 5.07, 6.35], [2.37, 1.91, 7.3], [4.37, 1.2, 0.4], [1.88, 8.03, 5.3], [0.57, 3.27, 6.59], [1.45, 5.31, 5.56], [4.74, 7.43, 6.62], [9.74, 1.47, 5.12], [9.18, 4.27, 8.08], [9.93, 2.35, 10.12], [4.88, 8.24, 1.08], [10.23, 1.39, 7.81], [1.59, 6.3, 2.76], [8.51, 10.0, 8.92], [6.77, 7.56, 4.58], [1.39, 1.54, 1.61], [6.11, 4.27, 8.87], [7.3, 2.53, 5.44], [0.97, 4.73, 8.88], [3.14, 3.62, 9.68], [1.87, 1.35, 4.7], [6.22, 10.06, 10.15], [0.56, 10.18, 3.47], [2.05, 10.06, 7.2], [1.97, 6.67, 7.59], [3.86, 10.1, 5.29], [2.08, 8.9, 1.65], [3.72, 4.91, 4.44], [9.36, 4.66, 5.54], [5.58, 3.75, 0.94], [7.39, 9.67, 1.86], [4.49, 5.7, 1.74], [10.34, 9.63, 6.3], [3.23, 9.58, 9.86]], "Sc": [[8.8, 8.45, 5.69], [10.27, 0.36, 9.62], [1.14, 2.72, 8.77], [6.09, 5.73, 0.34], [3.33, 0.42, 8.28], [3.23, 6.43, 5.66], [6.37, 0.67, 1.1], [8.87, 6.18, 1.33]]}}, "density": {"method": "The volume that VASP's r²SCAN+rVV10 gave after the learned potential's quench.", "known_error": "It was 4% from the measured density (root mean square) in 45 oxide glasses and dense films.", "g_per_cm3": 8.27}, "thermal_conductivity": {"method": "Calculated by the harmonic theory of Allen and Feldman, in r²SCAN+rVV10 without spin, by our plane-wave PAW DFT code. That relaxed the cell's atoms again at its volume, to 0.003 eV/Å, and found its force constants by perturbation theory, at 500 eV and Γ. They were interpolated to 4×4×4 wavevectors, with the long-ranged forces of the Born charges. A mode's diffusivity sums its couplings to the others by the heat flux, and we gave that sum's delta function a Gaussian's standard deviation of 1.2 meV, which is four spacings of the lower half of the modes. The modes have Bose–Einstein statistics, and the structure is frozen at every temperature. Anharmonicity, the long free paths of sound waves, any electrons' heat and a film's interfaces are left out.", "known_error": "It usually reads low, and it failed its check on films. For about 55 bulk oxide glasses at room temperature, it gave a median 0.8 of the measured value, and 0.65 to 1.1 for eight in ten. About a quarter of those were measured as diffusivities, which we multiplied by our own heat capacities. For 19 oxide and nitride films the median was 0.8 too, but that range was 0.5 to 1.6, and it predicted the changes between one laboratory's films no better than assuming none. In–Zn and In–Ga–Zn oxides read 0.45 to 0.75, and no oxide of Hf or Zr could be checked. Other temperatures are nearly unchecked, and the cold values can be much lower still, as Si₃N₄'s was at 100 K.", "at_300_k_w_per_m_k": 0.87, "along_x_y_and_z_at_300_k_w_per_m_k": [0.885, 0.887, 0.838], "by_temperature_w_per_m_k": {"100 K": 0.415, "150 K": 0.583, "200 K": 0.71, "250 K": 0.803, "300 K": 0.87, "400 K": 0.953, "500 K": 0.999, "600 K": 1.03}}, "dielectric_response": {"method": "Perturbation theory in r²SCAN+rVV10 by our DFT code, on a shifted 2×2×2 mesh, with the ions' part from the harmonic modes at Γ. One soft mode can dominate that part in a cell.", "known_error": "These weren't themselves checked against measurements. In 356 oxide cells both constants were a median 2% above those of a method in VASP, whose static constant erred by about 25% against measured oxides. That one was 1.6 to 1.8 times too high for five of nine films with much La or Zr, and only 0.4 to 0.6 of the four highest measured constants, those of Nb₂O₅, SrTa₂O₆, LaLuO₃ and a bismuth borate.", "electronic_dielectric_constant": 4.36, "static_dielectric_constant": 21.4, "mean_born_charges_e": {"Hf": 4.98, "O": -2.5, "Sc": 3.84}}, "run_times": ["r²SCAN+rVV10 relaxation, perturbation theory with a field and Allen–Feldman sums in our DFT code (98 atoms): 716 s on 16 vCPUs (AMD EPYC)."]}